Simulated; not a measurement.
{"formula": "Cs2U2Te5", "space_group": "Cmce", "property": "band gap", "method": {"name": "HSE06, without phonons or spin–orbit coupling", "program": "dft", "known_error": "We have no test on such magnets, and in our tests on four magnetic dioxides of actinides HSE06 missed the measured gap by 0.3 eV on average."}, "notes": ["The least direct gap is taken within one spin.", "HSE06 with spin–orbit coupling isn't set up here for magnets.", "Spin–orbit coupling, which is left out, splits a partly filled f shell, and may change this gap markedly.", "Coordinates of k are in the reciprocal axes of the conventional cell.", "The remaining notes are on the crystal's structure and ground state.", "A partly filled 5f shell has several states in r²SCAN, and a calculation can end in one that is up to 0.1 eV per atom above the lowest, with another gap and another ranking of the magnetic orders. In our tests, r²SCAN's volumes for metals with moments on uranium ran from 4% too small to 7% too large.", "DFT can miss strong correlation in the 5f bands of uranium, so the real states at the Fermi level may be quite different.", "r²SCAN+rVV10 can give a metal moments that are too large, or that the real one lacks, and can choose the wrong order."], "caution": "The crystal's structure or ground state is in some doubt; see the notes after the results.", "structure": {"cell": {"a": 18.443, "b": 8.529, "c": 8.532}, "sites": [["Cs", "8d", 0.2075, 0, 0], ["U", "8f", 0, 0.1565, 0.3433], ["Te", "4a", 0, 0, 0], ["Te", "16g", 0.1076, 0.1458, 0.6457]], "relaxed_in": "r²SCAN+rVV10", "starting_structure": "a calculated one from the Open Quantum Materials Database"}, "values": {"band_gap_eV": 0.6, "gap_type": "between opposite spins", "valence_top_at": "zone-boundary point k = (1, 0, 0)", "conduction_bottom_at": "zone-boundary point k = (1, 0, 0)", "least_direct_gap_eV": 0.62, "least_direct_gap_at": "zone-boundary point k = (1, 0, 0)", "band_gap_with_spin_orbit_eV": null}, "ground_state": {"method": "r²SCAN+rVV10", "program": "dft", "energy_above_hull_meV_per_atom": 15, "band_gap_eV": 0.0, "band_gap_with_spin_orbit_eV": 0.0, "magnetic_order": "ferromagnetic", "kind_of_order_is_decided_in_this_method": false}, "notes_on_the_results": {"notes": ["The valence top is in the minority spin, and the conduction bottom in the other.", "The structure was relaxed as a metal's, since r²SCAN+rVV10 leaves it no gap.", "The remaining notes are on the crystal's structure and ground state.", "The ground state's moments on uranium are the spins alone, without the orbital moments that spin–orbit coupling brings. The real moments on uranium, and their order, may be quite different, and in many such metals they vanish.", "The magnetic order is undecided, since the lowest states are too close to rank with confidence."]}, "run_times": {"this_property": ["HSE06 single point with band energies, 3 runs (18 atoms, 3×3×3 k-mesh, spin-polarised): from 18 min to 19 min (both of those: bands at 10 k-points) on 32 vCPUs (Intel Xeon), summing to 55 min.", "PBEsol+U single point, 2 runs (18 atoms, 6 k-points, spin-polarised): 49 s to 2.4 min each on 4 vCPUs (Intel Xeon).", "PBEsol+U search for the lowest filling of the orbitals (18 atoms, 6 k-points, spin-polarised, light settings): 1.9 min on 4 vCPUs (Intel Xeon).", "Together these used 30 vCPU-hours."]}}